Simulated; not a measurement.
{"formula": "Mg2Al2Se3S2", "space_group": "P-3m1", "property": "lattice thermal conductivity", "of": {"temperature_K": 300}, "method": {"name": "the phonons' Boltzmann equation with three-phonon, four-phonon and isotope scattering, and wave-like tunnelling between branches, on forces from r²SCAN+rVV10", "program": "The DFT code, phono3py 4.13 and FourPhonon 1.3, with our own scripts for the force constants", "known_error": "In our test of r²SCAN+rVV10 near 300 K on 14 crystals of layers or chains, and none of molecules, it was typically a factor of 1.4 from the measured value, and mostly too high."}, "notes": ["The crystal is taken as perfectly ordered, and any mixing of its elements on one kind of site, as in a solid solution, would usually lower the conductivity, and greatly if their masses differ widely.", "The conductivity is a mean over directions, for the perfect lattice as it is at 0 K, whether or not that survives to this temperature.", "The force constants were fitted to the forces in 100 randomly displaced supercells, with Born charges found by perturbation theory with r²SCAN.", "Across weak bonds the value is the least sure: in three layered crystals, other random supercells moved it by 11 to 24%, and the ratio of the best direction to the worst by up to 37%.", "The strongest bonds set the cubic forces' share, which says little of a loosely held atom.", "The carriers' medians are weighted by the heat that each mode carries, and that of the free path needn't be the product of the other two. These medians follow whichever modes still carry the heat, so more scattering can raise them.", "The carriers' speed along a direction is only its part that way, and the figures that name no direction are of the mean.", "Branches are counted from the lowest at each wavevector.", "The phonons' mesh has 867 wavevectors, and a listed mode's share of the heat is that of all its equivalent wavevectors together. The modes nearest Γ also stand for the longer waves that the mesh misses, so their shares, and those of the lowest frequencies, depend on the mesh.", "Tunnelling between branches is in the conductivity, and is left out of the shares of the heat and of the medians.", "The grains' walls are taken to scatter every phonon. The values by axis within one grain include tunnelling.", "An element's sites are numbered in the order in which the structure lists them.", "Wavevectors q are in the reciprocal axes of the conventional cell.", "The remaining notes are on the crystal's structure and ground state.", "The gap in r²SCAN+rVV10 is typically 20 to 30% too narrow, by our tests."], "structure": {"cell": {"a": 3.814, "c": 15.684}, "sites": [["Mg", "2d", "1/3", "2/3", 0.1021], ["Al", "2d", "1/3", "2/3", 0.6762], ["Se", "1a", 0, 0, 0], ["Se", "2d", "1/3", "2/3", 0.3925], ["S", "2d", "1/3", "2/3", 0.8142]], "relaxed_in": "r²SCAN+rVV10", "starting_structure": "a calculated one, made by putting other elements into a structure from the Materials Project or the Crystallography Open Database and relaxing it with the learned potential PET-OMat"}, "values": {"conductivity_W_per_m_K": 8.4, "conductivity_by_axis_W_per_m_K": {"a": 12, "b": 12, "c": 1.2}, "isotopically_pure_conductivity_W_per_m_K": 8.8, "conductivity_in_100_nm_grains_W_per_m_K": 5.3, "conductivity_by_axis_within_one_100_nm_grain_W_per_m_K": {"a": 7.7, "b": 7.7, "c": 0.62}, "frequency_below_which_heat_is_carried_in_100_nm_grains_cm-1": {"50%": 89, "90%": 139}, "percent_of_heat_by_the_lowest_three_branches_in_100_nm_grains": 40, "lattice_thermal_diffusivity_mm2_per_s": 5.0, "isochoric_heat_capacity_MJ_per_m3_K": 1.69, "heat_carriers": {"median_free_path_nm": 38, "median_speed_km_per_s": 2.6, "median_lifetime_ps": 15, "percent_of_heat_capacity_that_carries_half_the_heat": 2.4}, "heat_carriers_along_the_best_direction": {"median_speed_km_per_s": 2.2, "median_lifetime_ps": 14, "percent_of_heat_capacity_that_carries_half_the_heat": 1.7}, "heat_carriers_along_the_worst_direction": {"median_speed_km_per_s": 1.4, "median_lifetime_ps": 61, "percent_of_heat_capacity_that_carries_half_the_heat": 0.09}, "frequency_below_which_heat_is_carried_cm-1": {"50%": 73, "90%": 126}, "percent_of_heat_by_frequency_cm-1": {"0 to 20": 7, "20 to 40": 21, "40 to 60": 13, "60 to 80": 14, "80 to 100": 20, "100 to 120": 12, "120 to 140": 6, "140 to 160": 2, "over 160": 4}, "percent_of_heat_by_branch": {"1": 15, "2": 18, "3": 17, "4": 13, "5": 7, "6": 9, "7 to 27": 21}, "modes_that_carry_the_most_heat": [{"branch": 3, "at": "q = (1/17, 0, 0)", "equivalent_wavevectors": 6, "frequency_cm-1": 34, "speed_km_per_s": 5.5, "lifetime_ps": 52, "percent_of_heat": 4.4}, {"branch": 2, "at": "q = (1/17, 0, 0)", "equivalent_wavevectors": 6, "frequency_cm-1": 19, "speed_km_per_s": 3.2, "lifetime_ps": 120, "percent_of_heat": 3.5}, {"branch": 1, "at": "q = (1/17, 0, 0)", "equivalent_wavevectors": 6, "frequency_cm-1": 14, "speed_km_per_s": 2.6, "lifetime_ps": 130, "percent_of_heat": 2.8}, {"branch": 4, "at": "q = (1/17, 1/17, 1/3)", "equivalent_wavevectors": 12, "frequency_cm-1": 55, "speed_km_per_s": 3.3, "lifetime_ps": 50, "percent_of_heat": 2.5}, {"branch": 3, "at": "q = (1/17, 0, 1/3)", "equivalent_wavevectors": 6, "frequency_cm-1": 36, "speed_km_per_s": 4.5, "lifetime_ps": 39, "percent_of_heat": 2.5}, {"branch": 3, "at": "q = (0, 1/17, 1/3)", "equivalent_wavevectors": 6, "frequency_cm-1": 36, "speed_km_per_s": 4.5, "lifetime_ps": 34, "percent_of_heat": 2.2}, {"branch": 1, "at": "q = (0, 1/17, 1/3)", "equivalent_wavevectors": 6, "frequency_cm-1": 24, "speed_km_per_s": 2.7, "lifetime_ps": 84, "percent_of_heat": 2.1}, {"branch": 2, "at": "q = (1/17, 1/17, 1/3)", "equivalent_wavevectors": 12, "frequency_cm-1": 37, "speed_km_per_s": 3.2, "lifetime_ps": 32, "percent_of_heat": 1.6}], "heat_capacity_weighted_anharmonic_linewidth_percent_of_frequency": 1.6, "cubic_forces_at_classical_thermal_displacements_percent_of_harmonic": 19, "four_phonon_percent_of_heat_carrying_phonons_scattering": 6, "tunnelling_percent_of_conductivity": 2}, "ground_state": {"method": "r²SCAN+rVV10", "program": "dft", "energy_above_hull_meV_per_atom": 1, "magnetic_order": "none"}, "notes_on_the_results": {"notes": ["The conductivity would be 7% higher without four-phonon scattering, and 5% lower in the relaxation-time approximation.", "Our own correction for the longest sound waves, which phono3py's mesh samples poorly, gives 9% of the conductivity.", "By the fitted force constants, the lowest optical mode at Γ is 40 cm⁻¹, moving the atoms mostly perpendicular to c, with 72% of its kinetic energy on Se (72% on Se2) and 24% on Al; and the lowest mode of the waves that double the cell, at A, is 16 cm⁻¹, moving the atoms mostly perpendicular to c, with 57% of its kinetic energy on Se (34% on Se2 and 23% on Se1), 18% on S, 14% on Mg and 12% on Al. Under 40 cm⁻¹ the fit can be off by tens of cm⁻¹, and can hide a weak instability. A mode can be low because its atoms are heavy, so these shares needn't show which atom is held most loosely.", "A separate calculation of its harmonic spectrum, by frozen waves, found no imaginary mode at its own wavevectors."]}, "run_times": {"this_property": ["Drawing of randomly displaced supercells: 1 s on 4 vCPUs (AMD EPYC).", "r²SCAN+rVV10 single point, 86 runs: from 6 s (45 atoms, 5 k-points) to 21 s (45 atoms, 24 k-points) on 16 vCPUs (AMD EPYC), summing to 14 min.", "r²SCAN+rVV10 single point, 18 runs (27 atoms): from 14 s to 27 s (both of those: 9 k-points) on 4 vCPUs (AMD EPYC), summing to 5.1 min.", "r²SCAN DFPT permittivity and Born charges with their ground state (9 atoms, 98 k-points, further k-points of its own for the field's response): 47 s on 4 vCPUs (Intel Xeon 6975P-C).", "phono3py and FourPhonon, phonon Boltzmann transport with three-phonon scattering and randomly sampled four-phonon processes, after a fit of force constants to given forces (9 atoms, 867 three-phonon q-points): 2.4 min on 16 vCPUs (Intel Xeon).", "Together these used 4.8 vCPU-hours."]}}